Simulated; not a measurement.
{"series": "A molecule breaks one of a surface atom's bonds (the etchant: HF; the proton's relay: NH₃; the surface: α-cristobalite SiO₂(101) with 4.9 single silanols per nm²; the site: 1; the atom's end groups at first: F; the kind of bond: one to the solid; the earlier steps' gas: HF)", "what_changes": "the number of earlier steps on that atom", "about": "These values are gathered from the members' own records, and the series may have further members that aren't given here. A pair of members is compared in the methods that have both. The methods disagree on it if two put it in opposite orders, each by more than any stated margin, and it's otherwise too close to tell if one is within that margin. Signs are counted likewise. A percentage is null where the mean size is within the margin. Agreement between methods doesn't show that they're right.", "quantities": [{"quantity": "the barrier from the lowest earlier minimum on the surface to the saddle, in eV", "methods_and_checks": ["Plane-wave PAW DFT on slabs in the DFT code, with no zero-point terms. A learned potential proposed the structures, r²SCAN+rVV10 converged them, and any other method is a single point on those. Where 17 saddles from the same search were set against experiments, mostly for small molecules on silicon and metals, r²SCAN+rVV10's energy from the gas was off by 0.38 eV on average (70% of their mean size), and too low in 16. Against seven measured activation energies of eliminations from silanes, halodisilanes and germanes in the gas, r²SCAN+rVV10 with zero-point terms was off by 0.18 eV on average (8%), and missed our mark on the changes between like reactions (0.28 eV off, or about 100% of their mean size). On those molecules ωB97M-V (7%) and CCSD(T) (5%) met our marks. The highest step of one atom's removal didn't predict the measured activation energies of eight whole etches of Si and SiO₂, and missed our mark. Three of those, all by halogens or their atoms, had a stage for which no path to a stable product was found, and the other five were off by 0.8 eV on average (about 80%). RPBE has no dispersion term, so can put a state that dispersion binds, as it does a large adsorbed molecule, far too high. The methods' agreement is therefore also counted without it. A value “on a cluster” is a hybrid's on the slab, corrected to the named method on a cluster that is cut from it, and so isn't independent of that hybrid's."], "members": [{"member": "0, (*O)₃SiF, bond to *O (a back bond)", "note": "In its adsorbed complex a proton is shared or has passed to a base.", "r²SCAN+rVV10": 1.12, "CCSD(T) on a cluster": 1.1, "HSE06-D3(BJ)": 1.24, "rev-vdW-DF2": 1.26, "RPBE": 1.43, "ωB97M-V": 1.07}, {"member": "1, (*O)₂SiF₂, bond to *O (a back bond)", "note": "Its own record lists a doubt. In its adsorbed complex a proton is shared or has passed to a base.", "r²SCAN+rVV10": 0.7, "CCSD(T) on a cluster": 0.57, "HSE06-D3(BJ)": 0.69, "rev-vdW-DF2": 0.75, "RPBE": 0.63, "ωB97M-V": 0.59}, {"member": "2, (*O)SiF₃, bond to *O (a back bond)", "note": "Its own record lists a doubt. In its adsorbed complex a proton is shared or has passed to a base.", "r²SCAN+rVV10": 0.96, "CCSD(T) on a cluster": 0.87, "HSE06-D3(BJ)": 0.97, "rev-vdW-DF2": 1.01, "RPBE": 0.95, "ωB97M-V": 0.89}], "agreement": {"margin": 0.03, "all methods but CCSD(T) on a cluster and RPBE": {"on_each_member's_sign": {"agree": 3, "disagree": 0}, "on_each_pair's_order": {"agree": 3, "disagree": 0}}, "all methods": {"on_each_member's_sign": {"agree": 3, "disagree": 0}, "on_each_pair's_order": {"agree": 3, "disagree": 0}}, "HSE06-D3(BJ) against r²SCAN+rVV10": {"on_each_member's_sign": {"agree": 3, "disagree": 0}, "on_each_pair's_order": {"agree": 3, "disagree": 0}, "mean_difference": 0.04, "mean_absolute_difference_as_percent_of_the_mean_size": 5.0, "mean_absolute_difference_in_changes_between_members_as_percent_of_their_mean_size": 31.0}, "rev-vdW-DF2 against r²SCAN+rVV10": {"on_each_member's_sign": {"agree": 3, "disagree": 0}, "on_each_pair's_order": {"agree": 3, "disagree": 0}, "mean_difference": 0.08, "mean_absolute_difference_as_percent_of_the_mean_size": 8.6, "mean_absolute_difference_in_changes_between_members_as_percent_of_their_mean_size": 21.4}, "ωB97M-V against r²SCAN+rVV10": {"on_each_member's_sign": {"agree": 3, "disagree": 0}, "on_each_pair's_order": {"agree": 3, "disagree": 0}, "mean_difference": -0.0767, "mean_absolute_difference_as_percent_of_the_mean_size": 8.3, "mean_absolute_difference_in_changes_between_members_as_percent_of_their_mean_size": 14.3}, "CCSD(T) on a cluster against r²SCAN+rVV10": {"on_each_member's_sign": {"agree": 3, "disagree": 0}, "on_each_pair's_order": {"agree": 3, "disagree": 0}, "mean_difference": -0.08, "mean_absolute_difference_as_percent_of_the_mean_size": 8.6, "mean_absolute_difference_in_changes_between_members_as_percent_of_their_mean_size": 26.2}, "RPBE against r²SCAN+rVV10": {"on_each_member's_sign": {"agree": 3, "disagree": 0}, "on_each_pair's_order": {"agree": 3, "disagree": 0}, "mean_difference": 0.0767, "mean_absolute_difference_as_percent_of_the_mean_size": 14.0, "mean_absolute_difference_in_changes_between_members_as_percent_of_their_mean_size": 90.5}}}, {"quantity": "the largest rise on the whole way from the reactants to the products, any desorption included, in eV", "methods_and_checks": ["Plane-wave PAW DFT on slabs in the DFT code, with no zero-point terms. A learned potential proposed the structures, r²SCAN+rVV10 converged them, and any other method is a single point on those. Where 17 saddles from the same search were set against experiments, mostly for small molecules on silicon and metals, r²SCAN+rVV10's energy from the gas was off by 0.38 eV on average (70% of their mean size), and too low in 16. Against seven measured activation energies of eliminations from silanes, halodisilanes and germanes in the gas, r²SCAN+rVV10 with zero-point terms was off by 0.18 eV on average (8%), and missed our mark on the changes between like reactions (0.28 eV off, or about 100% of their mean size). On those molecules ωB97M-V (7%) and CCSD(T) (5%) met our marks. The highest step of one atom's removal didn't predict the measured activation energies of eight whole etches of Si and SiO₂, and missed our mark. Three of those, all by halogens or their atoms, had a stage for which no path to a stable product was found, and the other five were off by 0.8 eV on average (about 80%). RPBE has no dispersion term, so can put a state that dispersion binds, as it does a large adsorbed molecule, far too high. The methods' agreement is therefore also counted without it. A value “on a cluster” is a hybrid's on the slab, corrected to the named method on a cluster that is cut from it, and so isn't independent of that hybrid's."], "members": [{"member": "0, (*O)₃SiF, bond to *O (a back bond)", "note": "In its adsorbed complex a proton is shared or has passed to a base. It includes the relay's own desorption. In r²SCAN+rVV10 its surface after the step lies 0.52 eV above the lowest product found, so a better way to the gas may need up to that much less.", "r²SCAN+rVV10": 1.73, "CCSD(T) on a cluster": 1.53, "HSE06-D3(BJ)": 1.78, "rev-vdW-DF2": 1.82, "RPBE": 1.43, "ωB97M-V": 1.56}, {"member": "1, (*O)₂SiF₂, bond to *O (a back bond)", "note": "Its own record lists a doubt. In its adsorbed complex a proton is shared or has passed to a base. It includes the relay's own desorption.", "r²SCAN+rVV10": 1.3, "CCSD(T) on a cluster": 1.03, "HSE06-D3(BJ)": 1.32, "rev-vdW-DF2": 1.34, "RPBE": 0.89, "ωB97M-V": 1.11}, {"member": "2, (*O)SiF₃, bond to *O (a back bond)", "note": "Its own record lists a doubt. In its adsorbed complex a proton is shared or has passed to a base. It includes the relay's own desorption.", "r²SCAN+rVV10": 1.79, "CCSD(T) on a cluster": 1.5, "HSE06-D3(BJ)": 1.67, "rev-vdW-DF2": 1.62, "RPBE": 0.95, "ωB97M-V": 1.6}], "agreement": {"margin": 0.03, "all methods but CCSD(T) on a cluster and RPBE": {"on_each_member's_sign": {"agree": 3, "disagree": 0}, "on_each_pair's_order": {"agree": 2, "disagree": 1}}, "all methods": {"on_each_member's_sign": {"agree": 3, "disagree": 0}, "on_each_pair's_order": {"agree": 2, "disagree": 1}}, "HSE06-D3(BJ) against r²SCAN+rVV10": {"on_each_member's_sign": {"agree": 3, "disagree": 0}, "on_each_pair's_order": {"agree": 2, "disagree": 1}, "mean_difference": -0.0167, "mean_absolute_difference_as_percent_of_the_mean_size": 3.9, "mean_absolute_difference_in_changes_between_members_as_percent_of_their_mean_size": 34.7}, "rev-vdW-DF2 against r²SCAN+rVV10": {"on_each_member's_sign": {"agree": 3, "disagree": 0}, "on_each_pair's_order": {"agree": 2, "disagree": 1}, "mean_difference": -0.0133, "mean_absolute_difference_as_percent_of_the_mean_size": 6.2, "mean_absolute_difference_in_changes_between_members_as_percent_of_their_mean_size": 53.1}, "ωB97M-V against r²SCAN+rVV10": {"on_each_member's_sign": {"agree": 3, "disagree": 0}, "on_each_pair's_order": {"agree": 3, "disagree": 0}, "mean_difference": -0.183, "mean_absolute_difference_as_percent_of_the_mean_size": 11.4, "mean_absolute_difference_in_changes_between_members_as_percent_of_their_mean_size": 4.1}, "CCSD(T) on a cluster against r²SCAN+rVV10": {"on_each_member's_sign": {"agree": 3, "disagree": 0}, "on_each_pair's_order": {"agree": 2, "disagree": 0, "too_close_to_tell": 1}, "mean_difference": -0.253, "mean_absolute_difference_as_percent_of_the_mean_size": 15.8, "mean_absolute_difference_in_changes_between_members_as_percent_of_their_mean_size": 18.4}, "RPBE against r²SCAN+rVV10": {"on_each_member's_sign": {"agree": 3, "disagree": 0}, "on_each_pair's_order": {"agree": 2, "disagree": 1}, "mean_difference": -0.517, "mean_absolute_difference_as_percent_of_the_mean_size": 32.2, "mean_absolute_difference_in_changes_between_members_as_percent_of_their_mean_size": 110.2}}}, {"quantity": "the saddle's energy from the gas, in eV", "methods_and_checks": ["Plane-wave PAW DFT on slabs in the DFT code, with no zero-point terms. A learned potential proposed the structures, r²SCAN+rVV10 converged them, and any other method is a single point on those. Where 17 saddles from the same search were set against experiments, mostly for small molecules on silicon and metals, r²SCAN+rVV10's energy from the gas was off by 0.38 eV on average (70% of their mean size), and too low in 16. Against seven measured activation energies of eliminations from silanes, halodisilanes and germanes in the gas, r²SCAN+rVV10 with zero-point terms was off by 0.18 eV on average (8%), and missed our mark on the changes between like reactions (0.28 eV off, or about 100% of their mean size). On those molecules ωB97M-V (7%) and CCSD(T) (5%) met our marks. The highest step of one atom's removal didn't predict the measured activation energies of eight whole etches of Si and SiO₂, and missed our mark. Three of those, all by halogens or their atoms, had a stage for which no path to a stable product was found, and the other five were off by 0.8 eV on average (about 80%). RPBE has no dispersion term, so can put a state that dispersion binds, as it does a large adsorbed molecule, far too high. The methods' agreement is therefore also counted without it. A value “on a cluster” is a hybrid's on the slab, corrected to the named method on a cluster that is cut from it, and so isn't independent of that hybrid's."], "members": [{"member": "0, (*O)₃SiF, bond to *O (a back bond)", "note": "In its adsorbed complex a proton is shared or has passed to a base.", "r²SCAN+rVV10": -0.55, "CCSD(T) on a cluster": -0.26, "HSE06-D3(BJ)": -0.35, "rev-vdW-DF2": -0.36, "RPBE": 0.43, "ωB97M-V": -0.37}, {"member": "1, (*O)₂SiF₂, bond to *O (a back bond)", "note": "Its own record lists a doubt. In its adsorbed complex a proton is shared or has passed to a base.", "r²SCAN+rVV10": -1.03, "CCSD(T) on a cluster": -0.76, "HSE06-D3(BJ)": -0.9, "rev-vdW-DF2": -0.9, "RPBE": -0.29, "ωB97M-V": -0.87}, {"member": "2, (*O)SiF₃, bond to *O (a back bond)", "note": "Its own record lists a doubt. In its adsorbed complex a proton is shared or has passed to a base.", "r²SCAN+rVV10": -0.99, "CCSD(T) on a cluster": -0.72, "HSE06-D3(BJ)": -0.77, "rev-vdW-DF2": -0.81, "RPBE": 0.04, "ωB97M-V": -0.81}], "agreement": {"margin": 0.03, "all methods but CCSD(T) on a cluster and RPBE": {"on_each_member's_sign": {"agree": 3, "disagree": 0}, "on_each_pair's_order": {"agree": 3, "disagree": 0}}, "all methods": {"on_each_member's_sign": {"agree": 1, "disagree": 2}, "on_each_pair's_order": {"agree": 3, "disagree": 0}}, "HSE06-D3(BJ) against r²SCAN+rVV10": {"on_each_member's_sign": {"agree": 3, "disagree": 0}, "on_each_pair's_order": {"agree": 3, "disagree": 0}, "mean_difference": 0.183, "mean_absolute_difference_as_percent_of_the_mean_size": 21.4, "mean_absolute_difference_in_changes_between_members_as_percent_of_their_mean_size": 18.7}, "rev-vdW-DF2 against r²SCAN+rVV10": {"on_each_member's_sign": {"agree": 3, "disagree": 0}, "on_each_pair's_order": {"agree": 3, "disagree": 0}, "mean_difference": 0.167, "mean_absolute_difference_as_percent_of_the_mean_size": 19.5, "mean_absolute_difference_in_changes_between_members_as_percent_of_their_mean_size": 12.5}, "ωB97M-V against r²SCAN+rVV10": {"on_each_member's_sign": {"agree": 3, "disagree": 0}, "on_each_pair's_order": {"agree": 3, "disagree": 0}, "mean_difference": 0.173, "mean_absolute_difference_as_percent_of_the_mean_size": 20.2, "mean_absolute_difference_in_changes_between_members_as_percent_of_their_mean_size": 4.2}, "CCSD(T) on a cluster against r²SCAN+rVV10": {"on_each_member's_sign": {"agree": 3, "disagree": 0}, "on_each_pair's_order": {"agree": 3, "disagree": 0}, "mean_difference": 0.277, "mean_absolute_difference_as_percent_of_the_mean_size": 32.3, "mean_absolute_difference_in_changes_between_members_as_percent_of_their_mean_size": 4.2}, "RPBE against r²SCAN+rVV10": {"on_each_member's_sign": {"agree": 1, "disagree": 2}, "on_each_pair's_order": {"agree": 3, "disagree": 0}, "mean_difference": 0.917, "mean_absolute_difference_as_percent_of_the_mean_size": 107.0, "mean_absolute_difference_in_changes_between_members_as_percent_of_their_mean_size": 60.4}}}, {"quantity": "the adsorption energy, in eV", "methods_and_checks": ["Plane-wave PAW DFT on slabs in the DFT code, with no zero-point terms. A learned potential proposed the structures, r²SCAN+rVV10 converged them, and any other method is a single point on those. Where 17 saddles from the same search were set against experiments, mostly for small molecules on silicon and metals, r²SCAN+rVV10's energy from the gas was off by 0.38 eV on average (70% of their mean size), and too low in 16. Against seven measured activation energies of eliminations from silanes, halodisilanes and germanes in the gas, r²SCAN+rVV10 with zero-point terms was off by 0.18 eV on average (8%), and missed our mark on the changes between like reactions (0.28 eV off, or about 100% of their mean size). On those molecules ωB97M-V (7%) and CCSD(T) (5%) met our marks. The highest step of one atom's removal didn't predict the measured activation energies of eight whole etches of Si and SiO₂, and missed our mark. Three of those, all by halogens or their atoms, had a stage for which no path to a stable product was found, and the other five were off by 0.8 eV on average (about 80%). RPBE has no dispersion term, so can put a state that dispersion binds, as it does a large adsorbed molecule, far too high. The methods' agreement is therefore also counted without it. A value “on a cluster” is a hybrid's on the slab, corrected to the named method on a cluster that is cut from it, and so isn't independent of that hybrid's."], "members": [{"member": "0, (*O)₃SiF, bond to *O (a back bond)", "note": "In its adsorbed complex a proton is shared or has passed to a base.", "r²SCAN+rVV10": -1.67, "CCSD(T) on a cluster": -1.36, "HSE06-D3(BJ)": -1.59, "rev-vdW-DF2": -1.62, "RPBE": -1.01, "ωB97M-V": -1.44}, {"member": "1, (*O)₂SiF₂, bond to *O (a back bond)", "note": "Its own record lists a doubt. In its adsorbed complex a proton is shared or has passed to a base.", "r²SCAN+rVV10": -1.74, "CCSD(T) on a cluster": -1.33, "HSE06-D3(BJ)": -1.6, "rev-vdW-DF2": -1.65, "RPBE": -0.92, "ωB97M-V": -1.46}, {"member": "2, (*O)SiF₃, bond to *O (a back bond)", "note": "Its own record lists a doubt. In its adsorbed complex a proton is shared or has passed to a base.", "r²SCAN+rVV10": -1.95, "CCSD(T) on a cluster": -1.59, "HSE06-D3(BJ)": -1.75, "rev-vdW-DF2": -1.81, "RPBE": -0.85, "ωB97M-V": -1.7}], "agreement": {"margin": 0.03, "all methods but CCSD(T) on a cluster and RPBE": {"on_each_member's_sign": {"agree": 3, "disagree": 0}, "on_each_pair's_order": {"agree": 2, "disagree": 0, "too_close_to_tell": 1}}, "all methods": {"on_each_member's_sign": {"agree": 3, "disagree": 0}, "on_each_pair's_order": {"agree": 0, "disagree": 3}}, "HSE06-D3(BJ) against r²SCAN+rVV10": {"on_each_member's_sign": {"agree": 3, "disagree": 0}, "on_each_pair's_order": {"agree": 2, "disagree": 0, "too_close_to_tell": 1}, "mean_difference": 0.14, "mean_absolute_difference_as_percent_of_the_mean_size": 7.8, "mean_absolute_difference_in_changes_between_members_as_percent_of_their_mean_size": 42.9}, "rev-vdW-DF2 against r²SCAN+rVV10": {"on_each_member's_sign": {"agree": 3, "disagree": 0}, "on_each_pair's_order": {"agree": 2, "disagree": 0, "too_close_to_tell": 1}, "mean_difference": 0.0933, "mean_absolute_difference_as_percent_of_the_mean_size": 5.2, "mean_absolute_difference_in_changes_between_members_as_percent_of_their_mean_size": 32.1}, "ωB97M-V against r²SCAN+rVV10": {"on_each_member's_sign": {"agree": 3, "disagree": 0}, "on_each_pair's_order": {"agree": 2, "disagree": 0, "too_close_to_tell": 1}, "mean_difference": 0.253, "mean_absolute_difference_as_percent_of_the_mean_size": 14.2, "mean_absolute_difference_in_changes_between_members_as_percent_of_their_mean_size": 17.9}, "CCSD(T) on a cluster against r²SCAN+rVV10": {"on_each_member's_sign": {"agree": 3, "disagree": 0}, "on_each_pair's_order": {"agree": 2, "disagree": 0, "too_close_to_tell": 1}, "mean_difference": 0.36, "mean_absolute_difference_as_percent_of_the_mean_size": 20.1, "mean_absolute_difference_in_changes_between_members_as_percent_of_their_mean_size": 35.7}, "RPBE against r²SCAN+rVV10": {"on_each_member's_sign": {"agree": 3, "disagree": 0}, "on_each_pair's_order": {"agree": 0, "disagree": 3}, "mean_difference": 0.86, "mean_absolute_difference_as_percent_of_the_mean_size": 48.1, "mean_absolute_difference_in_changes_between_members_as_percent_of_their_mean_size": 157.1}}}, {"quantity": "the reaction energy, in eV", "methods_and_checks": ["Plane-wave PAW DFT on slabs in the DFT code, with no zero-point terms. A learned potential proposed the structures, r²SCAN+rVV10 converged them, and any other method is a single point on those. Where 17 saddles from the same search were set against experiments, mostly for small molecules on silicon and metals, r²SCAN+rVV10's energy from the gas was off by 0.38 eV on average (70% of their mean size), and too low in 16. Against seven measured activation energies of eliminations from silanes, halodisilanes and germanes in the gas, r²SCAN+rVV10 with zero-point terms was off by 0.18 eV on average (8%), and missed our mark on the changes between like reactions (0.28 eV off, or about 100% of their mean size). On those molecules ωB97M-V (7%) and CCSD(T) (5%) met our marks. The highest step of one atom's removal didn't predict the measured activation energies of eight whole etches of Si and SiO₂, and missed our mark. Three of those, all by halogens or their atoms, had a stage for which no path to a stable product was found, and the other five were off by 0.8 eV on average (about 80%). RPBE has no dispersion term, so can put a state that dispersion binds, as it does a large adsorbed molecule, far too high. The methods' agreement is therefore also counted without it. A value “on a cluster” is a hybrid's on the slab, corrected to the named method on a cluster that is cut from it, and so isn't independent of that hybrid's."], "members": [{"member": "0, (*O)₃SiF, bond to *O (a back bond)", "note": "In its adsorbed complex a proton is shared or has passed to a base. It's to the lowest product found, which is at another bond or site than the path. The path's own is +0.05 eV in r²SCAN+rVV10.", "r²SCAN+rVV10": -0.47, "CCSD(T) on a cluster": -0.36, "HSE06-D3(BJ)": -0.32, "rev-vdW-DF2": -0.36, "RPBE": -0.07, "ωB97M-V": -0.42}, {"member": "1, (*O)₂SiF₂, bond to *O (a back bond)", "note": "Its own record lists a doubt. In its adsorbed complex a proton is shared or has passed to a base. It's to the lowest product found, which is at another bond or site than the path. The path's own is -0.43 eV in r²SCAN+rVV10.", "r²SCAN+rVV10": -0.5, "CCSD(T) on a cluster": -0.43, "HSE06-D3(BJ)": -0.39, "rev-vdW-DF2": -0.44, "RPBE": -0.29, "ωB97M-V": -0.43}, {"member": "2, (*O)SiF₃, bond to *O (a back bond)", "note": "Its own record lists a doubt. In its adsorbed complex a proton is shared or has passed to a base.", "r²SCAN+rVV10": -0.16, "CCSD(T) on a cluster": -0.09, "HSE06-D3(BJ)": -0.07, "rev-vdW-DF2": -0.19, "RPBE": -0.47, "ωB97M-V": -0.1}], "agreement": {"margin": 0.03, "all methods but CCSD(T) on a cluster and RPBE": {"on_each_member's_sign": {"agree": 3, "disagree": 0}, "on_each_pair's_order": {"agree": 2, "disagree": 0, "too_close_to_tell": 1}}, "all methods": {"on_each_member's_sign": {"agree": 3, "disagree": 0}, "on_each_pair's_order": {"agree": 0, "disagree": 2, "too_close_to_tell": 1}}, "HSE06-D3(BJ) against r²SCAN+rVV10": {"on_each_member's_sign": {"agree": 3, "disagree": 0}, "on_each_pair's_order": {"agree": 2, "disagree": 0, "too_close_to_tell": 1}, "mean_difference": 0.117, "mean_absolute_difference_as_percent_of_the_mean_size": 31.0, "mean_absolute_difference_in_changes_between_members_as_percent_of_their_mean_size": 17.6}, "rev-vdW-DF2 against r²SCAN+rVV10": {"on_each_member's_sign": {"agree": 3, "disagree": 0}, "on_each_pair's_order": {"agree": 2, "disagree": 0, "too_close_to_tell": 1}, "mean_difference": 0.0467, "mean_absolute_difference_as_percent_of_the_mean_size": 17.7, "mean_absolute_difference_in_changes_between_members_as_percent_of_their_mean_size": 41.2}, "ωB97M-V against r²SCAN+rVV10": {"on_each_member's_sign": {"agree": 3, "disagree": 0}, "on_each_pair's_order": {"agree": 2, "disagree": 0, "too_close_to_tell": 1}, "mean_difference": 0.06, "mean_absolute_difference_as_percent_of_the_mean_size": 15.9, "mean_absolute_difference_in_changes_between_members_as_percent_of_their_mean_size": 5.9}, "CCSD(T) on a cluster against r²SCAN+rVV10": {"on_each_member's_sign": {"agree": 3, "disagree": 0}, "on_each_pair's_order": {"agree": 2, "disagree": 0, "too_close_to_tell": 1}, "mean_difference": 0.0833, "mean_absolute_difference_as_percent_of_the_mean_size": 22.1, "mean_absolute_difference_in_changes_between_members_as_percent_of_their_mean_size": 11.8}, "RPBE against r²SCAN+rVV10": {"on_each_member's_sign": {"agree": 3, "disagree": 0}, "on_each_pair's_order": {"agree": 0, "disagree": 2, "too_close_to_tell": 1}, "mean_difference": 0.1, "mean_absolute_difference_as_percent_of_the_mean_size": 81.4, "mean_absolute_difference_in_changes_between_members_as_percent_of_their_mean_size": 208.8}}}]}